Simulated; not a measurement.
{"material": "amorphous Be₀.₅Lu₀.₅O₀.₇₆N₀.₃₃ on Si", "family": "amorphous insulators on silicon, germanium and other cubic channels", "design": {"channel": "Si", "host": "Be", "guest": "Lu", "share": 0.5, "nitrogen": 0.3}, "what": "one cell of amorphous Be₀.₅Lu₀.₅O₀.₇₆N₀.₃₃", "formula": "Be29Lu29N19O44", "method": "Quenched from the melt with the learned potential PET-MAD, which also gave the vibrations, and relaxed with its cell in r²SCAN (our DFT code). The gap with vibrations is from one snapshot, so its difference from the gap at rest is noisy. A gap is at Γ. It passes over one filled level for every 20 anions, and up to as many empty ones that are spread over fewer than ten atoms. The optical permittivity is from r²SCAN in VASP.", "check_against_measurements": {"summary": "This method failed its check, against internal photoemission from one group on 12 channels and photoemission from seven groups on silicon. Between channels, a change in the insulator's conduction edge over the channel's valence edge was 0.68 eV off (root mean square), where 0.5 was allowed and predicting no change gives 0.70. A change of insulator was 0.69 eV off for electrons, against 0.64, and 0.87 for holes, against 0.92. Without silica, both were about twice as far off as predicting no change. Against internal photoemission, the conduction edges of insulators other than silica lay 0.5 eV too low on silicon, on average, and 0.5 eV too high on germanium. Barriers for holes were 0.7 eV too high on average, and Al₂O₃'s and HfO₂'s on silicon 0.9 to 2.3 eV too high. Nine of the alloy channels weren't compared, SiGe among them. The channel's gap, which the barrier for electrons subtracts, is unchecked, as are the density, the permittivity and the bonds.", "properties": {}}, "caveats": ["By our own rule, a cell is partly crystallised if its cations' strongest Bragg peak is over half a perfect crystal's. Glassy ones have 0.15 to 0.4 of it, and some lie between.", "The hybrid's gaps of these glasses can miss those of real films by about 2 eV either way. Silica's is 9.9 eV against a measured 8.9 (Afanas'ev and Stesmans, 2000)."], "quench_ps": 13.8, "partly_crystallised": false, "density_g_cm3": 7.107, "optical_permittivity_zz": 3.869, "gap_ev": {"r2scan": 3.15, "hse06": 3.994, "dielectric_dependent_pbe0": 4.789, "dielectric_dependent_pbe0_with_vibrations": 4.584}, "cations": {"Be": {"anions_around": 3.138, "median_bond_angstrom": 1.608}, "Lu": {"anions_around": 6.069, "median_bond_angstrom": 2.266}}, "largest_force_left_ev_angstrom": 0.062, "structure_from_learned_potential": {"lattice_angstrom": [[11.371, 0.0, 0.0], [0.0, 11.371, 0.0], [0.0, 0.0, 11.371]], "sites_fractional": [["O", 0.6637, 0.6307, 0.1074], ["Be", 0.6841, 0.9601, 0.1628], ["N", 0.0844, 0.0062, 0.8197], ["O", 0.0601, 0.9455, 0.3069], ["Be", 0.9965, 0.0711, 0.3054], ["O", 0.3657, 0.448, 0.0773], ["Be", 0.2634, 0.413, 0.5673], ["Lu", 0.3568, 0.8807, 0.6693], ["O", 0.2623, 0.0642, 0.6684], ["Be", 0.7826, 0.9419, 0.3725], ["Lu", 0.9802, 0.914, 0.4871], ["O", 0.8224, 0.8585, 0.849], ["N", 0.3707, 0.6886, 0.6168], ["Lu", 0.4972, 0.8499, 0.9631], ["O", 0.1902, 0.8965, 0.518], ["O", 0.6434, 0.4544, 0.9639], ["O", 0.4422, 0.7291, 0.1173], ["O", 0.8264, 0.4687, 0.1305], ["Be", 0.616, 0.784, 0.7664], ["Be", 0.0735, 0.323, 0.2905], ["O", 0.7753, 0.2559, 0.2206], ["O", 0.8519, 0.6018, 0.8778], ["N", 0.3192, 0.6489, 0.8908], ["N", 0.5309, 0.1937, 0.4562], ["N", 0.9477, 0.0284, 0.0396], ["Be", 0.1867, 0.1209, 0.7845], ["Lu", 0.9679, 0.5467, 0.0352], ["Lu", 0.7099, 0.7137, 0.2729], ["Be", 0.3766, 0.3367, 0.1613], ["Be", 0.1705, 0.0182, 0.5795], ["Lu", 0.6235, 0.288, 0.8851], ["Be", 0.4842, 0.3574, 0.3974], ["N", 0.052, 0.1913, 0.2535], ["Be", 0.5983, 0.0736, 0.0663], ["Lu", 0.8643, 0.6761, 0.5503], ["Lu", 0.712, 0.161, 0.3614], ["N", 0.3311, 0.9319, 0.9905], ["Be", 0.0433, 0.4743, 0.6239], ["O", 0.5011, 0.5335, 0.7789], ["Lu", 0.8051, 0.0316, 0.9033], ["O", 0.8057, 0.8205, 0.4399], ["N", 0.2712, 0.1672, 0.3827], ["O", 0.6115, 0.7067, 0.8861], ["Lu", 0.1505, 0.6944, 0.6057], ["O", 0.1862, 0.8208, 0.7407], ["Lu", 0.1915, 0.3532, 0.0165], ["O", 0.1719, 0.4404, 0.8447], ["Be", 0.4585, 0.7899, 0.2469], ["O", 0.4976, 0.2554, 0.7332], ["Be", 0.8319, 0.8222, 0.7217], ["Be", 0.3689, 0.2763, 0.769], ["Lu", 0.991, 0.8719, 0.1498], ["O", 0.4532, 0.3212, 0.2689], ["O", 0.7737, 0.584, 0.3891], ["N", 0.177, 0.8001, 0.1317], ["Be", 0.2999, 0.8831, 0.121], ["Be", 0.063, 0.8864, 0.7395], ["O", 0.3679, 0.9062, 0.2469], ["O", 0.7369, 0.357, 0.7407], ["O", 0.9049, 0.7143, 0.1076], ["N", 0.6573, 0.9451, 0.0234], ["O", 0.9551, 0.3695, 0.6289], ["O", 0.3539, 0.3809, 0.4663], ["Be", 0.9698, 0.6299, 0.8068], ["Lu", 0.914, 0.2944, 0.8127], ["O", 1.0, 0.3383, 0.9889], ["N", 0.5388, 0.7422, 0.3591], ["O", 0.5144, 0.8733, 0.7725], ["Lu", 0.8072, 0.4132, 0.3099], ["Lu", 0.2013, 0.8027, 0.925], ["O", 0.7588, 0.5159, 0.5949], ["Be", 0.823, 0.3893, 0.5969], ["Be", 0.2862, 0.3122, 0.367], ["Be", 0.0404, 0.0281, 0.9428], ["N", 0.5662, 0.4601, 0.4575], ["O", 0.045, 0.0711, 0.5807], ["O", 0.6048, 0.0676, 0.2051], ["O", 0.084, 0.2221, 0.7508], ["Lu", 0.4884, 0.5689, 0.9728], ["O", 0.2781, 0.6452, 0.3264], ["O", 0.4625, 0.9745, 0.5431], ["Be", 0.1884, 0.3166, 0.7776], ["Lu", 0.7658, 0.7537, 0.9879], ["O", 0.2844, 0.3252, 0.6684], ["Be", 0.552, 0.0564, 0.4885], ["Lu", 0.4251, 0.6018, 0.4513], ["O", 0.7728, 0.8932, 0.235], ["N", 0.295, 0.209, 0.1389], ["Lu", 0.6047, 0.8335, 0.5182], ["Lu", 0.3552, 0.118, 0.9853], ["O", 0.126, 0.5164, 0.121], ["N", 0.1591, 0.5019, 0.547], ["N", 0.88, 0.0604, 0.3901], ["O", 0.9928, 0.5894, 0.6789], ["N", 0.7805, 0.296, 0.4884], ["O", 0.0766, 0.6464, 0.891], ["O", 0.6608, 0.9913, 0.4386], ["N", 0.7118, 0.7468, 0.6663], ["Be", 0.6835, 0.527, 0.4789], ["Be", 0.1958, 0.5709, 0.8678], ["Be", 0.198, 0.1817, 0.252], ["Lu", 0.2761, 0.6231, 0.137], ["N", 0.9605, 0.8237, 0.6582], ["Lu", 0.3582, 0.1793, 0.5499], ["O", 0.983, 0.3978, 0.3606], ["O", 0.5338, 0.1632, 0.9935], ["N", 0.2724, 0.2265, 0.8651], ["O", 0.197, 0.3802, 0.2931], ["O", 0.0515, 0.7117, 0.436], ["Be", 0.3975, 0.6212, 0.7482], ["Be", 0.713, 0.509, 0.07], ["O", 0.7844, 0.2172, 0.9485], ["Lu", 0.6917, 0.5565, 0.7716], ["Be", 0.0091, 0.0982, 0.7223], ["Lu", 0.611, 0.32, 0.5864], ["Lu", 0.9588, 0.2229, 0.4889], ["Lu", 0.4251, 0.1261, 0.2743], ["Lu", 0.1161, 0.5398, 0.3678], ["Lu", 0.2113, 0.835, 0.3363], ["Lu", 0.9093, 0.2161, 0.1022], ["O", 0.8764, 0.1229, 0.7494]]}, "structure_after_r2scan": {"lattice_angstrom": [[11.378, -0.114, 0.086], [-0.114, 11.471, -0.118], [0.086, -0.118, 11.29]], "sites_fractional": [["O", 0.6576, 0.6289, 0.1051], ["Be", 0.681, 0.96, 0.162], ["N", 0.0808, 0.0113, 0.8172], ["O", 0.0628, 0.9467, 0.3065], ["Be", 0.9969, 0.0694, 0.3051], ["O", 0.3609, 0.4513, 0.0782], ["Be", 0.2656, 0.4185, 0.5686], ["Lu", 0.3572, 0.8811, 0.6717], ["O", 0.263, 0.0645, 0.6695], ["Be", 0.7811, 0.9393, 0.3717], ["Lu", 0.9788, 0.9151, 0.4855], ["O", 0.8315, 0.8531, 0.853], ["N", 0.371, 0.6909, 0.6169], ["Lu", 0.4988, 0.852, 0.9617], ["O", 0.1901, 0.8968, 0.5179], ["O", 0.6378, 0.452, 0.9618], ["O", 0.4433, 0.7302, 0.1137], ["O", 0.815, 0.4694, 0.1344], ["Be", 0.619, 0.7798, 0.7673], ["Be", 0.0706, 0.322, 0.2908], ["O", 0.777, 0.2512, 0.2229], ["O", 0.851, 0.5975, 0.8834], ["N", 0.3185, 0.6472, 0.891], ["N", 0.5313, 0.1851, 0.4554], ["N", 0.949, 0.025, 0.043], ["Be", 0.1858, 0.1244, 0.7836], ["Lu", 0.9629, 0.5449, 0.0443], ["Lu", 0.7125, 0.7106, 0.2722], ["Be", 0.3759, 0.341, 0.1597], ["Be", 0.1717, 0.0177, 0.5792], ["Lu", 0.6275, 0.2839, 0.8837], ["Be", 0.4798, 0.3772, 0.3873], ["N", 0.0521, 0.1898, 0.2561], ["Be", 0.6009, 0.0743, 0.0639], ["Lu", 0.8659, 0.6759, 0.5476], ["Lu", 0.7139, 0.1543, 0.3633], ["N", 0.3329, 0.9328, 0.9895], ["Be", 0.0424, 0.4761, 0.624], ["O", 0.5015, 0.5383, 0.7749], ["Lu", 0.8122, 0.0282, 0.8997], ["O", 0.8062, 0.82, 0.4382], ["N", 0.2722, 0.1719, 0.3836], ["O", 0.6136, 0.7083, 0.8873], ["Lu", 0.1464, 0.6976, 0.6031], ["O", 0.1834, 0.8224, 0.7435], ["Lu", 0.1915, 0.353, 0.0186], ["O", 0.1712, 0.4384, 0.8468], ["Be", 0.4592, 0.79, 0.2461], ["O", 0.4989, 0.2573, 0.734], ["Be", 0.837, 0.8171, 0.7236], ["Be", 0.3707, 0.2811, 0.7686], ["Lu", 0.9939, 0.8702, 0.15], ["O", 0.4596, 0.3273, 0.2619], ["O", 0.7769, 0.5867, 0.3899], ["N", 0.177, 0.8, 0.1306], ["Be", 0.3016, 0.883, 0.1212], ["Be", 0.0623, 0.8878, 0.7404], ["O", 0.3698, 0.9024, 0.2465], ["O", 0.7408, 0.3565, 0.7392], ["O", 0.8998, 0.7127, 0.1174], ["N", 0.6596, 0.9482, 0.0197], ["O", 0.9547, 0.3704, 0.6305], ["O", 0.3564, 0.3894, 0.4631], ["Be", 0.9698, 0.6217, 0.8127], ["Lu", 0.9164, 0.2932, 0.8131], ["O", 0.9993, 0.3395, 0.9945], ["N", 0.5383, 0.7414, 0.3588], ["O", 0.5185, 0.8678, 0.7683], ["Lu", 0.7993, 0.4103, 0.3145], ["Lu", 0.2029, 0.7978, 0.9262], ["O", 0.7596, 0.5131, 0.5939], ["Be", 0.8202, 0.3862, 0.605], ["Be", 0.2792, 0.3143, 0.375], ["Be", 0.0413, 0.0246, 0.9437], ["N", 0.571, 0.4646, 0.4497], ["O", 0.0481, 0.0723, 0.5775], ["O", 0.6036, 0.0676, 0.204], ["O", 0.0853, 0.2238, 0.7496], ["Lu", 0.4888, 0.5709, 0.9728], ["O", 0.2781, 0.6479, 0.3252], ["O", 0.4617, 0.9692, 0.5439], ["Be", 0.1901, 0.3176, 0.7766], ["Lu", 0.766, 0.7549, 0.9925], ["O", 0.2882, 0.329, 0.6669], ["Be", 0.5495, 0.0494, 0.4852], ["Lu", 0.4229, 0.6059, 0.4492], ["O", 0.7658, 0.8917, 0.2328], ["N", 0.2944, 0.2141, 0.1371], ["Lu", 0.6049, 0.8313, 0.5226], ["Lu", 0.3543, 0.1197, 0.983], ["O", 0.1194, 0.5199, 0.1352], ["N", 0.1599, 0.5034, 0.546], ["N", 0.8795, 0.0574, 0.3898], ["O", 0.9919, 0.5911, 0.6805], ["N", 0.7793, 0.2935, 0.4898], ["O", 0.0762, 0.6401, 0.8971], ["O", 0.6594, 0.9857, 0.4382], ["N", 0.7165, 0.7431, 0.6681], ["Be", 0.686, 0.5318, 0.4801], ["Be", 0.1954, 0.5682, 0.8684], ["Be", 0.1991, 0.1849, 0.2529], ["Lu", 0.2734, 0.6254, 0.135], ["N", 0.9631, 0.8245, 0.6555], ["Lu", 0.3591, 0.1788, 0.5506], ["O", 0.9783, 0.3981, 0.3553], ["O", 0.5343, 0.1612, 0.9937], ["N", 0.2727, 0.2297, 0.8642], ["O", 0.1955, 0.3768, 0.2961], ["O", 0.0504, 0.7097, 0.4324], ["Be", 0.3975, 0.6229, 0.7475], ["Be", 0.7058, 0.5077, 0.0703], ["O", 0.7869, 0.2131, 0.9481], ["Lu", 0.6927, 0.5554, 0.7718], ["Be", 0.0101, 0.0996, 0.7182], ["Lu", 0.6079, 0.3225, 0.5787], ["Lu", 0.9574, 0.2219, 0.4879], ["Lu", 0.4308, 0.1381, 0.2724], ["Lu", 0.114, 0.5389, 0.3632], ["Lu", 0.2119, 0.8346, 0.3362], ["Lu", 0.9112, 0.2124, 0.1045], ["O", 0.877, 0.1234, 0.7433]]}, "run_times": ["r²SCAN and HSE06 on the channel's crystal in our DFT code (8 atoms): 26 s on 16 vCPUs (Intel Xeon).", "melt, quench and vibrations of the glass with PET-MAD, 6 runs (121 atoms): 2,492 to 4,053 s each on 4 vCPUs (AMD EPYC).", "r²SCAN relaxation of the glass in our DFT code, 6 runs (121 atoms): 238 to 1,007 s each on 16 vCPUs (AMD EPYC, Intel Xeon).", "levels of the glass in our DFT code, once with HSE06 and twice with dielectric-dependent PBE0, 6 runs (121 atoms): 530 to 794 s each on 16 vCPUs (AMD EPYC, Intel Xeon).", "melt and quench of the insulator on the channel with PET-MAD, 10 runs (240 atoms): 681 to 1,576 s each on 16 vCPUs (AMD EPYC, Intel Xeon).", "r²SCAN relaxation of the stack in our DFT code, 10 runs (240 atoms): 135 to 484 s each on 16 vCPUs (AMD EPYC, Intel Xeon)."]}